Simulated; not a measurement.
{"formula": "CsInP2O7", "space_group": "P2_1/c", "property": "electric field gradients and quadrupole couplings", "method": {"name": "r²SCAN", "program": "dft", "known_error": "In our tests on 74 crystals, 83 quadrupole couplings of various elements lay typically 10% from the measured ones, and within 25% four times in five, though small ones can be far off."}, "notes": ["The gradients are for atoms at rest. Vzz is the tensor's principal value of largest size. A coupling is the size of eQVzz/h, for the isotope's tabulated quadrupole moment Q (Stone, IAEA, INDC(NDS)-0833, 2021). A site's number counts its element's sites in the structure's order.", "Spin–orbit coupling is left out, which can move the gradients at and beside In. In our tests it moved some heavy elements' by next to nothing, and Bi's in Bi₂Se₃ by over half.", "The remaining notes are on the crystal's structure and ground state.", "The gap in r²SCAN is typically 20 to 30% too narrow, by our tests."], "structure": {"cell": {"a": 7.756, "b": 10.424, "c": 8.648, "beta": 104.6}, "sites": [["Cs", "4e", 0.1944, 0.1968, 0.0443], ["In", "4e", 0.2382, 0.6012, 0.2577], ["P", "4e", 0.1327, 0.593, 0.8299], ["P", "4e", 0.4274, 0.6291, 0.6834], ["O", "4e", 0.0021, 0.0028, 0.2303], ["O", "4e", 0.0852, 0.7283, 0.7657], ["O", "4e", 0.1512, 0.5811, 0.006], ["O", "4e", 0.3193, 0.6009, 0.5156], ["O", "4e", 0.3249, 0.5575, 0.8007], ["O", "4e", 0.3861, 0.0724, 0.7741], ["O", "4e", 0.4419, 0.7291, 0.2272]], "relaxed_in": "r²SCAN", "starting_structure": "a measured one from the Crystallography Open Database"}, "values": {"sites": {"Cs": {"Vzz_1e21_V_per_m2": -7.1, "asymmetry": 0.7, "isotope": "133Cs", "quadrupole_coupling_size_MHz": 0.589, "highest_NQR_line_MHz": 0.12}, "In": {"Vzz_1e21_V_per_m2": -2.4, "asymmetry": 0.59, "Vzz_axis": "at 88° to its shortest bond (to O)", "isotope": "115In", "quadrupole_coupling_size_MHz": 44.8, "highest_NQR_line_MHz": 7.26}, "P1": {"Vzz_1e21_V_per_m2": 5.06, "asymmetry": 0.16}, "P2": {"Vzz_1e21_V_per_m2": 5.2, "asymmetry": 0.07}, "O1": {"Vzz_1e21_V_per_m2": 10.0, "asymmetry": 0.27, "isotope": "17O", "quadrupole_coupling_size_MHz": 6.21, "highest_NQR_line_MHz": 1.84}, "O2": {"Vzz_1e21_V_per_m2": 9.52, "asymmetry": 0.35, "isotope": "17O", "quadrupole_coupling_size_MHz": 5.89, "highest_NQR_line_MHz": 1.73}, "O3": {"Vzz_1e21_V_per_m2": 11.0, "asymmetry": 0.15, "isotope": "17O", "quadrupole_coupling_size_MHz": 6.81, "highest_NQR_line_MHz": 2.03}, "O4": {"Vzz_1e21_V_per_m2": 10.6, "asymmetry": 0.14, "isotope": "17O", "quadrupole_coupling_size_MHz": 6.59, "highest_NQR_line_MHz": 1.97}, "O5": {"Vzz_1e21_V_per_m2": 13.0, "asymmetry": 0.5, "isotope": "17O", "quadrupole_coupling_size_MHz": 8.03, "highest_NQR_line_MHz": 2.31}, "O6": {"Vzz_1e21_V_per_m2": 10.4, "asymmetry": 0.28, "isotope": "17O", "quadrupole_coupling_size_MHz": 6.42, "highest_NQR_line_MHz": 1.9}, "O7": {"Vzz_1e21_V_per_m2": 9.72, "asymmetry": 0.38, "isotope": "17O", "quadrupole_coupling_size_MHz": 6.02, "highest_NQR_line_MHz": 1.76}}}, "ground_state": {"method": "r²SCAN", "program": "dft", "energy_above_hull_meV_per_atom": 0, "magnetic_order": "none"}, "notes_on_the_results": {"notes": ["By Löwdin's projections, In's p orbital along the axis of Vzz holds 0.38 electrons, and the two across it 0.37 each on average. These counts move charge from anions to cations, so they compare only between sites with like neighbours, and to about 0.03 electron. In our tests an imbalance of under 0.2 electron followed the gradient poorly."]}, "run_times": {"this_property": ["r²SCAN single point with electric field gradients (44 atoms, 60 k-points): 22 s on 16 vCPUs (AMD EPYC).", "r²SCAN single point (44 atoms, 60 k-points): 32 s on 16 vCPUs (AMD EPYC).", "Together these used 14 vCPU-minutes."]}}